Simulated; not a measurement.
{"formula": "C", "space_group": "Fmmm", "property": "band gap", "method": {"name": "HSE06, without phonons or spin–orbit coupling", "program": "dft", "known_error": "In our tests HSE06 closed several narrow gaps, of up to 0.3 eV, and an optical one of 0.75 eV. A zero can also be false where the real crystal has a lower symmetry."}, "values": {"band_gap_eV": 0.0}, "measured": ["Measured on C (phase not stated): band gap 5.47 eV (300 K).", "Measured on C (diamond, Fd-3m): band gap 5.45 eV (undoped).", "Measured on C (diamond, Fd-3m): band gap 5.4 eV (298 K)."], "structure": {"cell": {"a": 2.456, "b": 4.251, "c": 6.738}, "sites": [["C", "8h", 0, 0.1667, 0]], "relaxed_in": "r²SCAN+rVV10", "starting_structure": "a calculated one from the Materials Project"}, "ground_state": {"method": "r²SCAN+rVV10", "program": "dft", "energy_above_hull_meV_per_atom": 0, "band_gap_eV": 0.0, "magnetic_order": "none"}, "notes_on_the_results": {"notes": ["The valence and conduction bands overlap, by at least 0.41 eV.", "The remaining notes are on the crystal's structure and ground state.", "The crystal's relaxation began in space group Cmme with 4 atoms in the primitive cell, and ended within 0.03 Å of the higher symmetry of space group Fmmm."]}, "run_times": {"this_property": ["HSE06 single point with band energies (2 atoms, 768 k-points, bands at 11 k-points): 6 s on 16 vCPUs (AMD EPYC)."]}}